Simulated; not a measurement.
{"formula": "Ag2CdSnSe2S2", "space_group": "Fmm2", "property": "point defect", "of": {"defect": "F on Se's site"}, "method": {"name": "HSE06 supercell at one k-point, with the atoms held where r²SCAN+rVV10 left them after a search in PBEsol, and corrected for its size", "program": "VASP 6.6.1, with our DFT code for the band gap and the permittivities, and pydefect 0.10.1 for the correction"}, "notes": ["Charges from +1 to −1 were calculated, in a supercell of 48 atoms whose images lie 11.1 Å apart. There, at one mean-value k-point, away from Γ, VASP relaxed eleven defect structures with PBEsol, and then, with r²SCAN+rVV10, the best at each charge that the defect held. A relaxation stops, often at its first step in the second functional, once it is predicted to gain under 4 meV more in the first or 8 meV in the second, and that gain is counted. One that runs out of steps may have up to 50 meV left. The size correction (after Kumagai and Oba) uses a static permittivity of 9.5 to 10.8 by axis, from our DFT code's perturbation theory with r²SCAN. That functional gives this crystal a direct gap of only 0.35 eV, so the permittivity is a rough one, from a coarse k-mesh that avoids the points of high symmetry.", "VASP then ran HSE06 on three of the defect's structures and on the perfect cell, with the atoms held. Those are the states that were stable in r²SCAN or might become so, and the hybrid hasn't tested any other charge. The valence-band top is the perfect cell's highest level, moved by r²SCAN's step from its k-point to the true top, and the gap of 0.9 eV is HSE06's by our DFT code. These values leave out spin–orbit coupling, which hardly changes the ground state's gap.", "Only the nearest neighbours are listed, so longer bonds may be left out.", "A shallow level's depth isn't the hybrid's own, since the model takes its mass and permittivity from the study in r²SCAN.", "The remaining notes are on the crystal's structure and ground state.", "r²SCAN+rVV10 puts Cu's and Ag's filled d levels too high, so such a compound's gap is typically 0.6 to 1.1 eV too narrow, and can close."], "values": {"host_band_gap_eV": 0.91, "stable_charges": [1, 0], "transition_levels": [{"charges": "+1/0", "above_valence_band_eV": 0.89, "below_conduction_band_eV": 0.01, "kind": "shallow donor"}]}, "structure": {"cell": {"a": 8.147, "b": 8.372, "c": 12.096}, "sites": [["Ag", "8b", 0.25, 0.25, 0], ["Cd", "4a", 0, 0, 0.2307], ["Sn", "4a", 0, 0, 0.7364], ["Se", "8c", 0, 0.2445, 0.8604], ["S", "8d", 0.2376, 0, 0.6143]], "relaxed_in": "r²SCAN+rVV10", "starting_structure": "a calculated one from the Open Quantum Materials Database"}, "ground_state": {"method": "r²SCAN+rVV10", "program": "our DFT code", "energy_above_hull_meV_per_atom": 24, "magnetic_order": "none"}, "notes_on_the_results": {"notes": ["As the Fermi level rises through the gap, the defect's charge goes from +1 to 0. (+1/0) is shallow: no deeper state of its electron was found, and a hydrogen-like model with a calculated band mass of 0.11 free-electron masses binds it by roughly 0.015 eV. No negative state was found to be stable in the gap (though the crossing (+1/−1) lies only 0.08 eV inside the conduction band).", "Counting from the valence-band top, the study from r²SCAN+rVV10's energies, in the same gap, has (+1/−1) at 0.79 eV.", "At a charge of +1, it has 1 Sn at 2.01 Å and 1 Cd at 2.43 Å, where Se had 1 Sn at 2.54 Å, 2 Ag at 2.65 Å and 1 Cd at 2.65 Å (of which 2 Ag are now 3.95 to 3.99 Å away), and lies 1.0 Å off the site."], "on_the_method": {"known_error": "Twenty donors' levels were 0.13 eV from measured ones on average, but the eight deeper than 0.1 eV were 0.3 off and the worst 1.2."}}, "run_times": {"this_property": ["Our DFT code, r²SCAN single point, 2 runs (8 atoms): 11 s (45 k-points) and 28 s (180 k-points) on 4 vCPUs (AMD EPYC).", "Our DFT code, r²SCAN single point with band energies, 3 runs (8 atoms, 128 k-points): from 12 s (bands at 4 k-points) to 45 s (bands at 110 k-points) on 4 vCPUs (AMD EPYC), summing to 77 s.", "Our DFT code, HSE06 single point with band energies (8 atoms, 75 k-points, bands at 1 k-point): 93 s on 16 vCPUs (AMD EPYC).", "Our DFT code, HSE06 single point (8 atoms, 75 k-points): 62 s on 16 vCPUs (AMD EPYC).", "Our DFT code, r²SCAN single point with band energies (8 atoms, 5×5×5 k-mesh, bands at 4 k-points): 15 s on 4 vCPUs (AMD EPYC).", "Our DFT code, r²SCAN DFPT permittivity and Born charges with their ground state (8 atoms, 45 k-points): 8.3 min on 4 vCPUs (AMD EPYC).", "Our DFT code, r²SCAN DFPT Γ-point phonons with their ground state (8 atoms, 45 k-points): 12 min on 16 vCPUs (AMD EPYC).", "pydefect, finite-size charge corrections, 15 runs: 1 to 3 s each on 4 vCPUs (AMD EPYC), summing to 30 s.", "Its runs, timed or not, include those on the perfect crystal, and the semilocal search for the defect's structures."]}}